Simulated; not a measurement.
{"formula": "C13H8Br2INO", "space_group": "P-1", "property": "effective masses", "method": {"name": "r²SCAN+rVV10 without spin–orbit coupling or phonons, as the bare bands' conductivity masses, averaged over each edge's carriers at 300 K", "program": "The DFT code and BoltzTraP2 26.3.1", "known_error": "We have no test on crystals of molecules or on bands as narrow as its electrons', whose masses depend strongly on the functional, and whose real carriers often hop as small polarons."}, "notes": ["A carrier's mass is the harmonic mean over directions.", "The distance to the next band is the least at one k-point, among the states within 0.1 eV of the edge.", "Spin–orbit coupling on its heavy atoms can change the masses markedly.", "Values are capped at 50 mₑ. A heavier mass is only rough, and the interpolation's noise can make it far too light.", "Coordinates of k are in the reciprocal axes of the conventional cell.", "The remaining notes are on the crystal's structure and ground state.", "In a crystal of molecules, the gap in r²SCAN+rVV10 was typically 35 to 45% narrower than by G₀W₀ in our tests."], "caution": "Some of these results are doubtful; see the notes after them.", "structure": {"cell": {"a": 7.775, "b": 8.466, "c": 11.08, "alpha": 86.81, "beta": 74.64, "gamma": 66.83}, "sites": [["C", "2i", 0.0154, 0.1113, 0.162], ["C", "2i", 0.034, 0.6592, 0.6502], ["C", "2i", 0.0716, 0.165, 0.3573], ["C", "2i", 0.0875, 0.7129, 0.844], ["C", "2i", 0.0945, 0.0508, 0.2618], ["C", "2i", 0.1128, 0.5969, 0.7504], ["C", "2i", 0.2652, 0.9595, 0.4703], ["C", "2i", 0.3157, 0.0391, 0.6664], ["C", "2i", 0.348, 0.9124, 0.5752], ["C", "2i", 0.4081, 0.9872, 0.7631], ["C", "2i", 0.4651, 0.7401, 0.5851], ["C", "2i", 0.4539, 0.3057, 0.3152], ["C", "2i", 0.4795, 0.1839, 0.2255], ["H", "2i", 0.0352, 0.0205, 0.0894], ["H", "2i", 0.0522, 0.5705, 0.5764], ["H", "2i", 0.1737, 0.9134, 0.2636], ["H", "2i", 0.1904, 0.4599, 0.755], ["H", "2i", 0.1558, 0.2073, 0.5812], ["H", "2i", 0.3081, 0.8562, 0.3998], ["H", "2i", 0.4112, 0.2208, 0.1492], ["H", "2i", 0.4892, 0.6451, 0.514], ["O", "2i", 0.2042, 0.2029, 0.6591], ["N", "2i", 0.1491, 0.1158, 0.4605], ["I", "2i", 0.2034, 0.6254, 0.9976], ["Br", "2i", 0.3027, 0.5411, 0.2999], ["Br", "2i", 0.3798, 0.1595, 0.8769]], "relaxed_in": "r²SCAN+rVV10", "starting_structure": "a measured one from the Crystallography Open Database"}, "values": {"electron_mass_mₑ": 7.7, "electron_masses_by_direction_mₑ": {"at 6° from a": 3.3, "at 11° from the normal to the ac plane": 13, "at 7° from the normal to the ab plane": "over 50"}, "electron_density_of_states_mass_mₑ": 7.6, "effective_density_of_conduction_states_at_300_K_per_cm3": 5.3e+20, "conduction_bottom_at": "zone-boundary point k = (0, 0, 0.5)", "distance_to_the_next_conduction_band_eV": 0.26, "hole_mass_mₑ": 2.9, "hole_masses_by_direction_mₑ": {"at 16° from [1−11]": 1.2, "at 15° from [10−1]": 8.5, "at 10° from b": 12}, "hole_density_of_states_mass_mₑ": 5.7, "effective_density_of_valence_states_at_300_K_per_cm3": 3.4e+20, "valence_top_at": "near k = (0.32, −0.28, 0.61)", "distance_to_the_next_valence_band_eV": 0.01}, "ground_state": {"method": "r²SCAN+rVV10", "program": "dft", "energy_above_hull_meV_per_atom": 302, "magnetic_order": "none"}, "notes_on_the_results": {"notes": ["Electrons, whose edge lies at the zone-boundary point k = (0, 0, 0.5): 3.30 mₑ at 6° from a, 13.1 at 11° from the normal to the ac plane and 79 at 7° from the normal to the ab plane, with a harmonic mean of 7.66. Their density-of-states mass, with all bands and valleys, is 7.61 mₑ. At the edge's own wavevector, the next band lies 0.58 eV higher. Among the states within 0.1 eV of the edge, that vertical distance falls to about 0.26 eV.", "HSE06 puts the conduction bottom at Γ, so the electrons' masses may differ from these.", "The remaining notes are on the crystal's structure and ground state.", "Its volume ends 7% smaller than in the measured structure from which it began. The calculation leaves out thermal and zero-point expansion."]}, "run_times": {"this_property": ["r²SCAN+rVV10 single point with band energies, 7 runs (52 atoms, 18 k-points): from 17 s (bands at 1 k-point) to 1.8 min (bands at 320 k-points) on 16 vCPUs, summing to 4.5 min.", "BoltzTraP2, band interpolation and Boltzmann transport (52 atoms, 5 bands, 647 irreducible k-points): 21 s on 4 vCPUs (Intel Xeon).", "Together these used 74 vCPU-minutes."]}}